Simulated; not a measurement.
{"material": "RuSb on AlGaN₂(0001)", "family": "contacts to nitride semiconductors", "design": {"semiconductor": "AlGaN2", "face": "(0001)", "contact": "RuSb"}, "name": "RuSb on AlGaN₂(0001)", "semiconductor": "AlGaN2", "semiconductor_face": "(0001)", "contact": "RuSb", "contact_structure": "relaxed from COD 9009912", "contact_space_group": "Pnma", "spin": "none, so any magnetic order is left out", "terminating_element": null, "segregated_element": null, "method": "Periodic cells of alternating semiconductor and contact, each with two interfaces and its own orientation of the contact, which takes the strain. The learned potential PET-MAD chose each cell's endings and arrangement. Our DFT code then relaxed all but the semiconductor's middle in r²SCAN (PAW, 480 eV). A barrier joins r²SCAN's Fermi level to the bulk's HSE06 band edges through the electrostatic potential in that middle, with spin–orbit coupling in the valence edge. It is the named face's, and the interface energy is the mean of that face's and the opposite one's. The interface energy is against the bulk semiconductor and the strained contact, whose strain energy is the learned potential's, at the chemical potentials given, which are in the middle of any range that is left free, and against the pure element for any added atoms. That with no reservoir has each cell at the potentials that favour it least, of those that the two crystals allow with the difference between the two mixed elements held as given. A relaxation has settled once its forces are under 0.12 eV/Å and the next step promises under 0.03 eV, or once they are under 0.35 eV/Å and two steps have gained under 0.03 eV.", "check_against_measurements": {"summary": "This method failed its comparison with measurements on such contacts. Against published electron barriers of 13 contacts on GaN and AlN, it was 1.16 eV off (root mean square), though studies of n-type and p-type layers differ by more than that among themselves. Within one study, the difference between two contacts was 1.00 eV off, which is worse than the 0.42 eV of predicting none. AlGaN₂, BN, most compounds and interface energies are unchecked. That comparison came before the search was made to favour stoichiometric faces, and a rerun of most of its cases was still worse than predicting none. The calculated gaps of GaN and AlN are 3.15 and 5.61 eV, against a measured 3.43 (Liu et al., MRS Proceedings) and 6.02 (Physical Review B 82, 075208, 2010). So these values are this method's, and aren't known to be a real contact's.", "properties": {}}, "notes": ["with one cell, the barrier is that of the arrangement found, and another search could give a different one", "across this face the ordered alloy is a stack of pure planes, and each face is tried with only three of its four endings, so which parent compound's layer the contact meets, and a surplus of up to a plane, needn't be a preference", "on this polar face the barrier is rough, as the potential's slope in the semiconductor's middle is followed in a straight line to the face", "every interface is clean and at 0 K; the search lets the outer 3 to 4 Å of each crystal mix, which for a reactive metal can take up most or all of the contact, as that may be only 11 Å thick", "the search is short and can miss the lowest arrangement, and the barriers have no image lowering or band bending", "the k-mesh is shifted to leave out the zone's centre, so states at a band's very edge aren't sampled; a negative barrier means that the Fermi level lies in the band, and its size is rough", "VASP supplied the band edges' small steps from the k-mesh to the true extrema, and the spin–orbit shift", "the two mixed elements' chemical potentials differ as the energies of formation of AlN and GaN do, or as nearly as the contact allows", "in choosing the cells, any more or less N than a stoichiometric face has was priced at whichever end of the semiconductor's range of chemical potentials favours it least", "AlGaN₂ is an ordered crystal, which stands for the alloy with equal parts", "the search could add or remove outer atoms, so the element that meets the contact needn't be the one that usually ends this face"], "electron_barrier_eV": 0.72, "hole_barrier_eV": 3.47, "hse06_band_gap_eV": 4.18, "interface_energy_J_per_m2": 1.67, "interface_energy_with_no_reservoir_J_per_m2": 1.78, "values_are": "means over the cells", "cells_without_a_result": 0, "barrier_standard_error_eV": 0.27, "barrier_standard_error_is": "from the 0.27 eV by which such a contact's cells usually scatter", "chemical_potentials_against_the_elements_eV": {"Al": -2.6, "Ga": -0.65, "N": -0.65, "Ru": -0.15, "Sb": -0.15}, "cells": [{"contact_face": "(100)", "contact_strains_percent": [-4.7, -4.9], "area_angstrom2": 68.5, "formula": "Al32Ga40N72Ru30Sb36", "electron_barrier_eV": 0.72, "hole_barrier_eV": 3.47, "interface_energy_J_per_m2": 1.67, "rough_electron_barrier_at_the_opposite_face_eV": 2.22, "k_mesh": [4, 4, 1], "largest_force_eV_per_angstrom": 0.074, "relaxation_settled": true, "thickest_mixed_layer_angstrom": 0.0, "contact_atoms": 66, "contact_atoms_over_3.6_angstrom_from_the_semiconductors": 54, "structure_from_the_learned_potential": {"lattice_angstrom": [[6.291, 0.0, 0.0], [0.0, 10.896, 0.0], [-1.196, 4.54, 41.383]], "species": ["Sb", "Sb", "Sb", "Ru", "Ru", "Ru", "Ru", "Ru", "Ru", "Sb", "Sb", "Sb", "Sb", "Sb", "Sb", "N", "N", "N", "N", "N", "N", "N", "N", "Ga", "Ga", "Ga", "Ga", "Ga", "Ga", "Ga", "Ga", "N", "N", "N", "N", "N", "N", "N", "N", "Al", "Al", "Al", "Al", "Al", "Al", "Al", "Al", "N", "N", "N", "N", "N", "N", "N", "N", "Ga", "Ga", "Ga", "Ga", "Ga", "Ga", "Ga", "Ga", "N", "N", "N", "N", "N", "N", "N", "N", "Al", "Al", "Al", "Al", "Al", "Al", "Al", "Al", "N", "N", "N", "N", "N", "N", "N", "N", "Ga", "Ga", "Ga", "Ga", "Ga", "Ga", "Ga", "Ga", "N", "N", "N", "N", "N", "N", "N", "N", "Al", "Al", "Al", "Al", "Al", "Al", "Al", "Al", "N", "N", "N", "N", "N", "N", "N", "N", "Ga", "Ga", "Ga", "Ga", "Ga", "Ga", "Ga", "Ga", "N", "N", "N", "N", "N", "N", "N", "N", "Al", "Al", "Al", "Al", "Al", "Al", "Al", "Al", "N", "N", "N", "N", "N", "N", "N", "Ga", "N", "Ga", "Ga", "Ga", "Ga", "Ga", "Ga", "Ga", "Sb", "Sb", "Sb", "Sb", "Sb", "Sb", "Ru", "Ru", "Ru", "Ru", "Ru", "Ru", "Sb", "Sb", "Sb", "Sb", "Sb", "Sb", "Ru", "Ru", "Ru", "Ru", "Ru", "Ru", "Sb", "Sb", "Sb", "Sb", "Sb", "Sb", "Ru", "Ru", "Ru", "Ru", "Ru", "Ru", "Sb", "Sb", "Sb", "Sb", "Sb", "Sb", "Ru", "Ru", "Ru", "Ru", "Ru", "Ru", "Sb", "Sb", "Sb"], "cartesian_positions_angstrom": [[3.964, 5.484, -15.468], [3.797, 9.004, -15.34], [3.744, 1.918, -15.462], [6.206, 2.045, -14.286], [6.228, 8.882, -14.216], [6.219, 5.465, -14.159], [2.434, 0.027, -14.092], [2.397, 3.883, -14.1], [2.43, 7.056, -14.04], [5.017, 0.035, -13.133], [4.734, 3.563, -12.865], [4.764, 7.329, -12.795], [1.717, 1.979, -12.523], [1.759, 8.98, -12.483], [1.609, 5.478, -12.228], [4.721, 8.026, -10.659], [4.712, 2.824, -10.68], [3.022, 5.435, -10.496], [1.587, 8.286, -10.492], [1.575, 2.615, -10.502], [0.183, 5.436, -10.479], [6.226, 10.88, -10.575], [3.134, 10.876, -10.384], [4.739, 4.606, -9.949], [4.694, 9.95, -9.943], [6.207, 1.769, -9.923], [0.036, 7.272, -9.872], [3.131, 7.264, -9.856], [3.22, 1.769, -9.864], [1.529, 10.123, -9.779], [1.599, 4.403, -9.672], [4.726, 4.568, -7.963], [6.3, 7.266, -7.921], [3.14, 7.266, -7.912], [6.272, 1.824, -7.935], [4.722, 9.95, -7.922], [3.163, 1.841, -7.898], [1.581, 4.502, -7.796], [1.548, 10.0, -7.842], [3.159, 10.889, -7.353], [6.259, 10.893, -7.322], [4.722, 2.746, -7.33], [3.161, 5.453, -7.306], [6.288, 5.455, -7.314], [4.722, 8.173, -7.319], [1.569, 8.187, -7.31], [1.57, 2.678, -7.284], [-0.014, 0.006, -5.429], [3.15, 0.001, -5.446], [1.568, 2.707, -5.41], [-0.003, 5.452, -5.431], [4.72, 2.738, -5.439], [3.151, 5.451, -5.427], [1.572, 8.17, -5.426], [4.718, 8.166, -5.432], [4.713, 9.987, -4.761], [1.571, 9.998, -4.77], [-0.01, 1.814, -4.751], [4.72, 4.544, -4.751], [3.153, 1.81, -4.761], [1.573, 4.535, -4.763], [0.0, 7.267, -4.754], [3.145, 7.267, -4.754], [4.718, 9.988, -2.798], [1.573, 9.988, -2.798], [0.0, 1.816, -2.798], [4.718, 4.54, -2.798], [3.145, 1.816, -2.798], [1.573, 4.54, -2.798], [0.0, 7.264, -2.798], [3.145, 7.264, -2.798], [0.0, 0.0, -2.226], [3.145, 0.0, -2.226], [1.573, 2.724, -2.226], [0.0, 5.448, -2.226], [4.718, 2.724, -2.226], [3.145, 5.448, -2.226], [1.573, 8.172, -2.226], [4.718, 8.172, -2.226], [0.0, 0.0, -0.334], [3.145, 0.0, -0.334], [1.573, 2.724, -0.334], [0.0, 5.448, -0.334], [4.718, 2.724, -0.334], [3.145, 5.448, -0.334], [1.573, 8.172, -0.334], [4.718, 8.172, -0.334], [4.718, 9.988, 0.334], [1.573, 9.988, 0.334], [0.0, 1.816, 0.334], [4.718, 4.54, 0.334], [3.145, 1.816, 0.334], [1.573, 4.54, 0.334], [0.0, 7.264, 0.334], [3.145, 7.264, 0.334], [4.718, 9.988, 2.3], [1.573, 9.988, 2.3], [0.0, 1.816, 2.3], [4.718, 4.54, 2.3], [3.145, 1.816, 2.3], [1.573, 4.54, 2.3], [0.0, 7.264, 2.3], [3.145, 7.264, 2.3], [0.0, 0.0, 2.872], [3.145, 0.0, 2.872], [1.573, 2.724, 2.872], [0.0, 5.448, 2.872], [4.718, 2.724, 2.872], [3.145, 5.448, 2.872], [1.573, 8.172, 2.872], [4.718, 8.172, 2.872], [-0.0, -0.001, 4.786], [3.149, 0.005, 4.78], [1.568, 2.721, 4.783], [0.001, 5.451, 4.786], [4.716, 2.72, 4.777], [3.144, 5.442, 4.778], [1.572, 8.178, 4.771], [4.714, 8.178, 4.784], [4.716, 9.996, 5.424], [1.58, 9.991, 5.414], [-0.005, 1.815, 5.424], [4.718, 4.533, 5.41], [3.144, 1.819, 5.422], [1.573, 4.535, 5.416], [0.002, 7.274, 5.406], [3.138, 7.261, 5.4], [3.132, 7.249, 7.375], [1.598, 9.991, 7.396], [4.724, 4.531, 7.397], [3.14, 1.827, 7.409], [0.001, 7.285, 7.396], [6.281, 1.808, 7.419], [1.576, 4.53, 7.431], [4.714, 9.999, 7.449], [6.285, 5.465, 7.892], [4.689, 8.156, 7.9], [3.163, 5.448, 7.921], [0.036, -0.01, 7.936], [1.563, 2.701, 7.949], [1.588, 8.184, 7.947], [3.132, 0.033, 7.968], [4.708, 2.719, 7.973], [6.294, 5.499, 9.809], [4.636, 8.147, 9.818], [3.175, 5.424, 9.856], [0.072, 10.839, 9.86], [1.602, 8.194, 9.862], [4.696, 2.719, 9.898], [1.528, 2.7, 9.893], [1.561, 4.542, 10.261], [3.152, 0.074, 9.92], [4.726, 9.987, 10.232], [6.278, 7.324, 10.411], [6.248, 1.758, 10.536], [4.763, 4.539, 10.516], [3.097, 7.221, 10.604], [1.652, 9.973, 10.671], [3.117, 1.888, 10.695], [5.891, 8.147, 12.879], [5.749, 1.024, 13.069], [5.599, 4.574, 13.044], [2.734, 6.512, 13.299], [2.482, 9.97, 13.437], [2.653, 2.702, 13.49], [5.035, 9.869, 14.603], [1.276, 4.788, 14.678], [5.026, 6.553, 14.671], [5.065, 2.786, 14.802], [1.236, 8.03, 14.804], [1.253, 0.91, 14.865], [3.681, 0.879, 15.979], [3.634, 4.664, 15.916], [3.538, 8.195, 16.004], [0.621, 2.82, 16.65], [0.419, 6.392, 16.678], [0.486, 9.93, 16.637], [4.408, 2.849, 17.75], [4.361, 6.422, 17.848], [4.363, 9.896, 17.812], [1.929, 4.718, 17.899], [1.863, 8.112, 17.998], [1.908, 0.869, 17.896], [5.818, 4.589, 19.062], [5.766, 8.163, 19.191], [5.734, 0.954, 18.965], [2.647, 2.79, 19.632], [2.673, 6.34, 19.863], [2.56, 10.01, 19.787], [5.02, 2.828, 20.883], [5.076, 6.24, 20.992], [5.025, 10.095, 20.854], [1.249, 4.481, 21.057], [1.242, 8.124, 21.077], [1.19, 1.085, 20.952], [3.615, 4.511, 22.295], [3.725, 8.194, 22.167], [3.589, 1.001, 22.076], [0.434, 2.728, 22.89], [0.551, 6.344, 22.964], [0.513, 10.074, 22.729], [4.358, 2.608, 24.062], [4.368, 6.372, 24.055], [4.402, 10.159, 23.908], [1.869, 4.444, 24.223], [1.917, 8.333, 24.096], [1.912, 0.912, 24.109], [5.698, 4.518, 25.366], [5.771, 8.299, 25.184], [5.86, 0.861, 25.294]]}, "structure_relaxed_in_r2scan": {"lattice_angstrom": [[6.291, 0.0, 0.0], [0.0, 10.896, 0.0], [-1.029, 4.467, 41.386]], "species": ["Sb", "Sb", "Sb", "Ru", "Ru", "Ru", "Ru", "Ru", "Ru", "Sb", "Sb", "Sb", "Sb", "Sb", "Sb", "N", "N", "N", "N", "N", "N", "N", "N", "Ga", "Ga", "Ga", "Ga", "Ga", "Ga", "Ga", "Ga", "N", "N", "N", "N", "N", "N", "N", "N", "Al", "Al", "Al", "Al", "Al", "Al", "Al", "Al", "N", "N", "N", "N", "N", "N", "N", "N", "Ga", "Ga", "Ga", "Ga", "Ga", "Ga", "Ga", "Ga", "N", "N", "N", "N", "N", "N", "N", "N", "Al", "Al", "Al", "Al", "Al", "Al", "Al", "Al", "N", "N", "N", "N", "N", "N", "N", "N", "Ga", "Ga", "Ga", "Ga", "Ga", "Ga", "Ga", "Ga", "N", "N", "N", "N", "N", "N", "N", "N", "Al", "Al", "Al", "Al", "Al", "Al", "Al", "Al", "N", "N", "N", "N", "N", "N", "N", "N", "Ga", "Ga", "Ga", "Ga", "Ga", "Ga", "Ga", "Ga", "N", "N", "N", "N", "N", "N", "N", "N", "Al", "Al", "Al", "Al", "Al", "Al", "Al", "Al", "N", "N", "N", "N", "N", "N", "N", "Ga", "N", "Ga", "Ga", "Ga", "Ga", "Ga", "Ga", "Ga", "Sb", "Sb", "Sb", "Sb", "Sb", "Sb", "Ru", "Ru", "Ru", "Ru", "Ru", "Ru", "Sb", "Sb", "Sb", "Sb", "Sb", "Sb", "Ru", "Ru", "Ru", "Ru", "Ru", "Ru", "Sb", "Sb", "Sb", "Sb", "Sb", "Sb", "Ru", "Ru", "Ru", "Ru", "Ru", "Ru", "Sb", "Sb", "Sb", "Sb", "Sb", "Sb", "Ru", "Ru", "Ru", "Ru", "Ru", "Ru", "Sb", "Sb", "Sb"], "cartesian_positions_angstrom": [[3.799, 5.61, -15.486], [3.664, 9.066, -15.411], [3.575, 1.971, -15.515], [6.032, 2.047, -14.33], [6.084, 8.912, -14.24], [6.053, 5.663, -14.154], [2.284, 0.082, -14.149], [2.261, 3.907, -14.148], [2.313, 7.226, -14.029], [4.78, 0.078, -13.238], [4.63, 3.67, -12.979], [4.622, 7.421, -12.776], [1.576, 2.038, -12.57], [1.589, 9.096, -12.461], [1.542, 5.532, -12.285], [4.704, 8.035, -10.626], [4.695, 2.818, -10.629], [3.018, 5.45, -10.5], [1.559, 8.3, -10.474], [1.555, 2.615, -10.51], [0.178, 5.444, -10.484], [6.273, 10.878, -10.47], [3.16, 10.865, -10.37], [4.729, 4.601, -9.975], [4.722, 9.95, -9.94], [6.192, 1.777, -9.912], [0.022, 7.278, -9.872], [3.103, 7.275, -9.864], [3.214, 1.772, -9.893], [1.561, 10.126, -9.731], [1.6, 4.402, -9.708], [4.726, 4.575, -7.959], [6.298, 7.264, -7.908], [3.134, 7.271, -7.903], [6.273, 1.828, -7.903], [4.728, 9.944, -7.893], [3.159, 1.84, -7.891], [1.581, 4.502, -7.812], [1.565, 9.996, -7.796], [3.171, 10.895, -7.351], [6.265, 10.894, -7.324], [4.719, 2.751, -7.34], [3.159, 5.454, -7.324], [6.289, 5.451, -7.325], [4.72, 8.17, -7.314], [1.568, 8.184, -7.299], [1.571, 2.681, -7.29], [-0.01, 0.008, -5.417], [3.158, 0.006, -5.429], [1.571, 2.712, -5.4], [0.0, 5.45, -5.427], [4.72, 2.741, -5.432], [3.152, 5.45, -5.427], [1.573, 8.168, -5.406], [4.719, 8.162, -5.416], [4.717, 9.986, -4.767], [1.575, 10.0, -4.779], [-0.01, 1.816, -4.761], [4.721, 4.544, -4.761], [3.155, 1.814, -4.767], [1.575, 4.536, -4.772], [0.0, 7.263, -4.759], [3.146, 7.263, -4.76], [4.718, 9.988, -2.798], [1.573, 9.988, -2.798], [0.0, 1.816, -2.798], [4.718, 4.54, -2.798], [3.145, 1.816, -2.798], [1.573, 4.54, -2.798], [0.0, 7.264, -2.798], [3.145, 7.264, -2.798], [0.0, 0.0, -2.226], [3.145, 0.0, -2.226], [1.573, 2.724, -2.226], [0.0, 5.448, -2.226], [4.718, 2.724, -2.226], [3.145, 5.448, -2.226], [1.573, 8.172, -2.226], [4.718, 8.172, -2.226], [0.0, 0.0, -0.334], [3.145, 0.0, -0.334], [1.573, 2.724, -0.334], [0.0, 5.448, -0.334], [4.718, 2.724, -0.334], [3.145, 5.448, -0.334], [1.573, 8.172, -0.334], [4.718, 8.172, -0.334], [4.718, 9.988, 0.334], [1.573, 9.988, 0.334], [0.0, 1.816, 0.334], [4.718, 4.54, 0.334], [3.145, 1.816, 0.334], [1.573, 4.54, 0.334], [0.0, 7.264, 0.334], [3.145, 7.264, 0.334], [4.718, 9.988, 2.3], [1.573, 9.988, 2.3], [0.0, 1.816, 2.3], [4.718, 4.54, 2.3], [3.145, 1.816, 2.3], [1.573, 4.54, 2.3], [0.0, 7.264, 2.3], [3.145, 7.264, 2.3], [0.0, 0.0, 2.872], [3.145, 0.0, 2.872], [1.573, 2.724, 2.872], [0.0, 5.448, 2.872], [4.718, 2.724, 2.872], [3.145, 5.448, 2.872], [1.573, 8.172, 2.872], [4.718, 8.172, 2.872], [0.001, -0.0, 4.776], [3.152, 0.005, 4.769], [1.568, 2.727, 4.772], [0.001, 5.453, 4.777], [4.717, 2.725, 4.774], [3.144, 5.443, 4.769], [1.572, 8.177, 4.765], [4.714, 8.178, 4.773], [4.717, 9.994, 5.431], [1.582, 9.992, 5.419], [-0.003, 1.816, 5.43], [4.717, 4.54, 5.424], [3.141, 1.82, 5.423], [1.572, 4.539, 5.427], [0.0, 7.275, 5.42], [3.139, 7.26, 5.411], [3.134, 7.247, 7.368], [1.598, 9.992, 7.38], [4.719, 4.542, 7.394], [3.134, 1.831, 7.386], [-0.006, 7.282, 7.388], [6.282, 1.809, 7.402], [1.57, 4.536, 7.405], [4.716, 9.996, 7.415], [6.288, 5.467, 7.932], [4.685, 8.16, 7.934], [3.148, 5.448, 7.962], [0.033, -0.014, 7.949], [1.562, 2.715, 7.973], [1.588, 8.183, 7.962], [3.139, 0.035, 7.977], [4.703, 2.721, 7.977], [6.294, 5.509, 9.834], [4.631, 8.147, 9.829], [3.152, 5.423, 9.876], [0.072, 10.838, 9.849], [1.602, 8.196, 9.842], [4.696, 2.715, 9.862], [1.53, 2.718, 9.889], [1.546, 4.547, 10.397], [3.172, 0.074, 9.892], [4.733, 9.983, 10.311], [6.286, 7.344, 10.458], [6.25, 1.768, 10.529], [4.745, 4.527, 10.523], [3.08, 7.227, 10.671], [1.671, 9.975, 10.67], [3.123, 1.885, 10.724], [5.901, 8.193, 12.903], [5.839, 1.067, 13.038], [5.501, 4.555, 13.022], [2.661, 6.601, 13.355], [2.581, 10.028, 13.349], [2.684, 2.577, 13.456], [5.021, 9.998, 14.569], [1.294, 4.615, 14.485], [5.04, 6.535, 14.614], [5.043, 2.735, 14.767], [1.247, 8.334, 14.808], [1.274, 0.79, 14.864], [3.668, 0.914, 16.05], [3.617, 4.645, 15.794], [3.595, 8.232, 15.962], [0.602, 2.826, 16.6], [0.485, 6.381, 16.504], [0.448, 9.967, 16.735], [4.392, 2.988, 17.726], [4.417, 6.316, 17.731], [4.338, 9.918, 17.834], [1.965, 4.748, 17.808], [1.923, 8.044, 17.931], [1.878, 0.931, 17.894], [5.926, 4.633, 19.049], [5.795, 8.114, 19.1], [5.684, 1.011, 18.976], [2.65, 2.855, 19.642], [2.778, 6.337, 19.772], [2.524, 9.971, 19.767], [5.057, 2.92, 20.838], [5.106, 6.252, 20.981], [5.004, 10.007, 20.82], [1.28, 4.617, 21.065], [1.242, 8.01, 21.039], [1.188, 1.084, 20.896], [3.63, 4.541, 22.295], [3.698, 8.182, 22.173], [3.613, 1.0, 21.982], [0.447, 2.739, 22.816], [0.546, 6.363, 23.001], [0.509, 10.049, 22.652], [4.362, 2.557, 24.013], [4.391, 6.385, 24.075], [4.39, 10.202, 23.882], [1.89, 4.416, 24.198], [1.931, 8.375, 24.11], [1.918, 0.907, 24.038], [5.718, 4.479, 25.309], [5.766, 8.336, 25.197], [5.908, 0.862, 25.266]]}}], "notes_on_the_results": {"notes": ["the search could add or remove atoms at the chemical potentials given, as if from a reservoir, and the interface energy includes what that gained; had the two crystals been their only source, with pure elements left over or the alloy's proportions shifted, the same cells would give 1.78 J/m², or less if those elements reacted in turn"]}, "run_times": ["structure search with the learned potential PET-MAD (210 atoms): 1,039 s on 16 vCPUs (AMD EPYC).", "r²SCAN relaxation in our DFT code (210 atoms): 1,215 s on 16 vCPUs (Intel Xeon).", "r²SCAN single point in our DFT code (210 atoms): 747 s on 60 vCPUs (Intel Xeon)."]}